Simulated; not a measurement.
{"property": "how strain changes a hop's barrier", "host": "bixbyite Sc2O3", "formula": "Sc2O3", "defect": "an interstitial Ar", "symbol": "Ar_i", "method": "Plane-wave PAW DFT, in a supercell of 160 sites with one k-point away from Γ, Gaussian smearing of 0.01 eV and no symmetry, at 0 K and without vibrations, dispersion or spin–orbit coupling. The starts are the lowest form and the highest saddle of the lowest path for long-range travel that a search with elastic bands had found in r²SCAN, without strain and with an older build. r²SCAN relaxed the atoms to 0.005 eV/Å without strain, and to 0.01 at each strain of the series. The saddle, to twice those forces, came from a minimum-mode search that tested its curvature and order once but not its ends, and was mostly followed by relaxations across that mode and our own Newton steps along it. HSE06 and PBEsol each moved the atoms again, without strain. Each method has its own lattice and elastic constants, and its cutoff's middle is 570 eV in r²SCAN, 510 eV in HSE06 and 510 eV in PBEsol. Each relaxed cell was searched for lower electronic states. A strained one starts from the unstrained structure and magnetic order, so another form may come lower under strain. Dipoles come from the stress less the perfect supercell's, averaged over the defect's own symmetry.", "known_error": "This kind missed its check against measurements. The main methods missed five measured migration volumes, all small, by 93% of their mean size on average. Only one was in a host with a gap, germanium, where r²SCAN has the right sign but over twice the size. No saddle's anisotropy was checked. A migration volume can depend on the supercell's size, mostly in oxides and Ge. In r²SCAN a larger supercell changed 13 of 77 migration volumes by over 10% and 0.5 Å³, with a median of 19% among those. Ten of them were among the 32 in oxides, and two among the five in Ge.", "definitions": "Strain and stress are positive in tension. The conventional cell's a lies along x and its b in the plane of x and y, and tensors are listed as xx, yy, zz, yz, xz and xy. The elastic dipole is minus the formation energy's slope in the strain, with the atoms' chemical potentials fixed. The relaxation volume is that energy's slope in the pressure, where 1 Å³ is 6.24 meV/GPa. It's the crystal's change of volume at a fixed number of sites. An atom's listed neighbours are only its nearest, and may leave out bonds that are over about a tenth longer. The barrier is the saddle's energy over the lowest form's, which needn't lie beside it, and leaves out the defect's formation. The migration dipole is the saddle's less the mean over the lowest form's orientations, and a positive migration volume means that pressure raises the barrier. Under biaxial strain the crystal is a film on the named plane with a free face, and under uniaxial stress a bar along the named direction with free sides, both by linear elasticity. Slopes are for the printed orientation under each equivalent plane or direction. The series takes at each sign the one that lowers the energy most, as if the defect could turn, and does so for the form and the saddle separately, so it gives the easiest copy of this hop, which needn't be enough for long-range travel. The barrier's slopes hold only while a strain splits the lowest form's orientations by less than kT.", "notes": ["The search for this path had a lower r²SCAN barrier in a larger supercell, so the barrier here, and any rate from it, probably depends on the cell's size.", "This charge needn't be the stable one at a given Fermi level."], "host_crystal": {"space_group": "Ia-3", "a_b_c_Å": {"r²SCAN": [9.834, 9.834, 9.834], "HSE06": [9.825, 9.825, 9.825], "PBEsol": [9.788, 9.788, 9.788]}, "volume_per_atom_Å3": {"r²SCAN": 11.89, "HSE06": 11.85, "PBEsol": 11.72}, "bulk_modulus_GPa": {"r²SCAN": 182, "HSE06": 182, "PBEsol": 179}, "elastic_constants_in_r²SCAN_GPa": {"C11": 288, "C12": 129, "C44": 93}, "band_gap_eV": {"r²SCAN": 4.44, "HSE06": 5.71, "PBEsol": 3.86}, "gap_under_pressure_meV_per_GPa": {"r²SCAN": 8.3, "HSE06": 8.1, "PBEsol": 6.1}}, "lowest_form": {"charge": 0, "net_spin_μB": 0, "structure_in_r²SCAN": {"point_group_within_0.1_Å": "3", "in_words": "One Ar lies between the sites, with 3 O at 2.43 Å, 3 Sc at 2.44 Å, 3 O at 2.71 Å and 1 Sc at 2.90 Å. The host's other largest moves are O by 0.49 Å, O by 0.48 Å and O by 0.48 Å.", "nearest_atoms_Å": ["Ar 0.00 0.00 0.00", "O 2.16 -1.08 0.25", "O -1.08 -0.26 -2.16", "O -0.26 2.16 1.08", "Sc 0.96 -1.90 -1.19", "Sc -1.90 1.19 -0.96", "Sc 1.19 0.97 1.90", "O -0.26 -2.67 0.36", "O -2.67 -0.36 0.26", "O -0.36 -0.26 2.67", "Sc -1.68 -1.68 1.68"]}, "Bader_charges_and_volumes_in_r²SCAN": "Ar -0.05 e and 15.1 Å³; the perfect host's O -1.40 e and 14.1 Å³; the perfect host's Sc +2.10 e and 8.6 Å³", "elastic_dipole_eV": {"r²SCAN": [22.8, 22.8, 22.8, 6.1, 6.1, -6.1], "HSE06": [23.0, 23.0, 23.0, 6.1, 6.1, -6.1], "PBEsol": [21.5, 21.5, 21.5, 5.7, 5.7, -5.7]}, "relaxation_volume_Å3": {"r²SCAN": 20.0, "HSE06": 20.2, "PBEsol": 19.2}}, "saddle": {"charge": 0, "net_spin_μB": 0, "structure_in_r²SCAN": {"point_group_within_0.1_Å": "1", "in_words": "One Ar has 1 O at 2.34 Å, 1 Sc at 2.38 Å, 4 O at 2.60 to 2.71 Å, 1 Sc at 2.69 Å and 1 Sc at 2.88 Å, and lies 0.80 Å from a site of Sc, which in the perfect crystal has 6 neighbours at a mean 2.12 Å. One Sc lies between the sites, with 3 O at 2.01 to 2.07 Å, 2 O at 2.25 to 2.37 Å, 1 Ar at 2.38 Å, 1 O at 2.58 Å and 2 Sc at 2.75 to 2.83 Å. One O lies between the sites, with 2 Sc at 1.97 Å and 1 Sc at 2.37 Å. A site of O, which in the perfect crystal has 4 neighbours at a mean 2.12 Å, is empty, with 1 Ar at 1.88 Å and 3 Sc at 2.20 to 2.38 Å from its middle. A site of O, which in the perfect crystal has 4 neighbours at a mean 2.12 Å, is empty, with 1 Ar at 1.40 Å and 3 Sc at 2.15 to 2.18 Å from its middle. In all, the count of empty sites is 2, and that of guests and atoms off their own sites 4. The host's other largest moves are O by 0.36 Å, Sc by 0.32 Å, O by 0.32 Å and Sc by 0.31 Å.", "nearest_atoms_Å": ["O -0.02 -0.21 -2.10", "O 0.75 1.26 2.07", "Sc -1.45 -1.66 -0.90", "Ar -0.15 -0.23 0.50", "Sc -0.83 1.59 3.15", "Sc 1.72 1.70 0.44", "Sc -0.99 1.50 -1.99", "Sc 1.56 -1.37 -2.31", "O -2.34 0.15 -0.85", "O 0.29 -2.69 -1.16", "O -2.07 -2.08 1.03", "Sc 1.63 -0.52 2.75", "O -2.23 -2.02 -2.98", "O -1.94 -4.19 -1.05", "O 0.81 -2.23 1.85", "Sc -0.73 -3.59 -2.73", "Sc -3.59 -0.49 -2.33"]}, "Bader_charges_and_volumes_in_r²SCAN": "Ar -0.05 e and 18.2 Å³; Sc +2.02 e and 8.3 Å³; O -1.34 e and 13.6 Å³", "elastic_dipole_eV": {"r²SCAN": [29.8, 23.0, 20.1, 5.5, 5.3, -3.5], "HSE06": [30.4, 23.8, 20.3, 6.3, 5.7, -3.3], "PBEsol": [28.3, 21.9, 19.3, 5.1, 4.8, -3.6]}, "relaxation_volume_Å3": {"r²SCAN": 21.4, "HSE06": 21.8, "PBEsol": 20.7}}, "hop": {"largest_moves_between_its_ends": "Ar by (3.1, 0.3, -2.8) Å and O by (-0.5, -0.1, -1.9) Å", "barrier_eV": {"r²SCAN": 2.74, "HSE06": 2.82, "PBEsol": 2.55}, "migration_dipole_eV": {"r²SCAN": [7.0, 0.2, -2.7, 5.5, 5.3, -3.5], "HSE06": [7.5, 0.8, -2.7, 6.3, 5.7, -3.3], "PBEsol": [6.8, 0.4, -2.2, 5.1, 4.8, -3.6]}, "migration_volume_Å3": {"r²SCAN": 1.3, "HSE06": 1.6, "PBEsol": 1.5}, "slopes_of_the_barrier": {"meV_per_%_of_biaxial_strain": {"(0 0 1)": {"r²SCAN": -96, "HSE06": -106, "PBEsol": -93}, "(0 1 0)": {"r²SCAN": -42, "HSE06": -41, "PBEsol": -43}, "(1 0 0)": {"r²SCAN": 88, "HSE06": 84, "PBEsol": 81}}, "meV_per_%_of_strain_under_uniaxial_stress": {"[1 1 0]": {"r²SCAN": 6, "HSE06": 1, "PBEsol": 10}, "[1 -1 0]": {"r²SCAN": -79, "HSE06": -81, "PBEsol": -81}, "[1 0 -1]": {"r²SCAN": 50, "HSE06": 55, "PBEsol": 44}, "[1 0 1]": {"r²SCAN": -82, "HSE06": -87, "PBEsol": -76}, "[0 1 -1]": {"r²SCAN": 101, "HSE06": 109, "PBEsol": 93}, "[0 1 1]": {"r²SCAN": -34, "HSE06": -46, "PBEsol": -32}}}, "classical_rates_with_an_assumed_prefactor_of_1e13_per_s": {"at_400_°C": {"log10_of_hops_per_s": {"r²SCAN": -7.5, "HSE06": -8.1, "PBEsol": -6.1}, "factor_at_1_GPa_of_pressure": {"r²SCAN": 0.87, "HSE06": 0.84, "PBEsol": 0.85}, "range_of_the_methods_in_decades": 2.0}}}, "agreement_of_the_methods": "Each of the defect's volumes and slopes has 3 methods. Of the 12 that aren't close to zero, they agree on every sign, and their range is a median 12% of the largest size.", "series_in_r²SCAN": {"hydrostatic_pressure": {"volume_change_%": [-1.5, 0.0, 1.5], "pressure_GPa": [2.83, 0.0, -2.64], "lowest_form": {"change_in_formation_energy_meV": [344, 0, -340], "mean_distance_from_Ar_to_its_6_nearest_O_Å": [2.55, 2.569, 2.588]}, "saddle": {"change_in_formation_energy_meV": [364, 0, -365], "mean_distance_from_Ar_to_its_4_nearest_O_Å": [2.524, 2.536, 2.548]}, "barrier_eV": [2.759, 2.738, 2.713]}, "biaxial_strain_on_(0 0 1)_unless_another_is_named": {"strain_%": [-2.0, -1.0, 0.0, 1.0, 2.0], "stress_GPa": [-6.42, -3.11, 0.0, 2.92, 5.64], "volume_change_per_unit_strain": 1.1, "lowest_form": {"change_in_formation_energy_meV": [523, 256, 0, -245, -477], "mean_distance_from_Ar_to_its_6_nearest_O_Å": [2.543, 2.555, 2.569, 2.584, 2.601]}, "saddle": {"plane": ["(1 0 0)", "(1 0 0)", null, "(0 0 1)", "(0 0 1)"], "change_in_formation_energy_meV": [301, 156, 0, -364, -758], "mean_distance_from_Ar_to_its_4_nearest_O_Å": [2.521, 2.528, 2.536, 2.548, 2.561]}, "barrier_eV": [2.516, 2.638, 2.738, 2.619, 2.457]}, "uniaxial_stress_along_[1 1 0]_unless_another_is_named": {"strain_%": [-1.0, 0.0, 1.0], "stress_GPa": [-2.34, 0.0, 2.25], "volume_change_per_unit_strain": 0.42, "lowest_form": {"direction": ["[1 1 0]", null, "[1 -1 0]"], "change_in_formation_energy_meV": [18, 0, -172], "mean_distance_from_Ar_to_its_6_nearest_O_Å": [2.57, 2.569, 2.58]}, "saddle": {"direction": ["[0 1 -1]", null, "[1 0 1]"], "change_in_formation_energy_meV": [-10, 0, -181], "mean_distance_from_Ar_to_its_4_nearest_O_Å": [2.532, 2.536, 2.545]}, "barrier_eV": [2.711, 2.738, 2.729]}}, "run_times": ["r²SCAN relaxation and search for lower states of the perfect supercell, in the DFT code (160 atoms): 311 s on 8 vCPUs (AMD EPYC).", "r²SCAN relaxation and search for lower states, in the DFT code (161 atoms): 404 s on 8 vCPUs (AMD EPYC 9755).", "r²SCAN relaxations and searches for lower states under strain of the perfect supercell, in the DFT code, 7 runs (160 atoms): 413 to 1,121 s each on 8 vCPUs (AMD EPYC).", "r²SCAN relaxations and searches for lower states under strain, in the DFT code (161 atoms): 3,358 s on 8 vCPUs (AMD EPYC 9755).", "r²SCAN saddle search and search for lower states, in the DFT code (161 atoms): 1,440 s on 8 vCPUs (AMD EPYC 9755).", "r²SCAN saddle searches and searches for lower states under strain, in the DFT code (161 atoms): 2,847 s on 8 vCPUs (AMD EPYC 9755).", "HSE06 relaxation and search for lower states of the perfect supercell, in the DFT code (160 atoms): 33 s on one H200.", "HSE06 relaxation and search for lower states, in the DFT code (161 atoms): 37 s on one H100.", "HSE06 saddle search and search for lower states, in the DFT code (161 atoms): 45 s on one H100.", "PBEsol relaxation and search for lower states of the perfect supercell, in the DFT code (160 atoms): 114 s on 8 vCPUs (AMD EPYC).", "PBEsol relaxation and search for lower states, in the DFT code (161 atoms): 155 s on 8 vCPUs (AMD EPYC 9755).", "PBEsol saddle search and search for lower states, in the DFT code (161 atoms): 183 s on 8 vCPUs (AMD EPYC 9755)."]}